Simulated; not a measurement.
{"material": "Fm-3m ZrN(100) on R-3m MoB₂(10-14)", "family": "joints between two conductors", "design": {"substrate": "MoB2", "film": "ZrN", "fit": 1}, "method": "One abrupt interface between two stoichiometric slabs in vacuum, at 0 K, with the film strained to the substrate. Indices are on the axes of each space group's standard setting. Each crystal was relaxed beforehand in r²SCAN+rVV10 in VASP. The learned potential PET-MAD ranked its faces and endings, and with D3 chose the arrangement, and but for magnetic metals and some other magnets set the film's thinning and inner displacements and each slab's far face, which DFT holds as they are. r²SCAN+rVV10 in our DFT code (PAW, 480 eV, dipole correction) relaxed up to 6 Å on each side of the interface, and the same atoms of each slab alone, for up to three pairs of endings. The values are those of the pair with the highest work of separation less the cost of its two cuts, which is the potential's less what the bare slabs gain in DFT.", "check_against_measurements": {"summary": "The works were compared with published values for 30 pairs. The 6 pairs of solid elements, whose values rest on estimated surface energies, were 0.27 J/m² off (root mean square), but the 24 of a metal on a carbide, nitride or boride, mostly measured as liquid drops and then raised by 28% (the median by which the solid metals' calculated surface energies exceed their liquids' measured surface tensions), were 1.3 J/m² too high on average, and their differences hardly beat predicting none (1.15 against 1.26 J/m²). The work functions of 41 faces, nearly all of elements, were 0.31 eV off, and 0.11 eV too low on average. Works between other compounds, and the distance, are unchecked. About a fifth of the library was added after this comparison: most of its magnets, ordered alloys and semimetals, every crystal of over 24 atoms, and those with Pr, Nd or a noble gas.", "properties": {"work of separation": {"bar": "missed, with an error in a change of 1.18 J/m², against a bar of 0.45 and 1.44 for predicting no change", "least_change_taken_as_resolved": "1.45 J/m²"}, "contact potential": {"bar": "missed, with an error in a change of 0.41 eV, against a bar of 0.30 and 0.82 for predicting no change", "least_change_taken_as_resolved": "0.45 eV"}}}, "warnings": ["Nothing tests how far the two crystals would react in time, or whether this interface could be grown. Other faces, endings or oxygen contents can give very different values."], "substrate": {"formula": "MoB2", "space_group": "R-3m", "lattice_lengths_A": [3.009, 3.009, 20.905], "face": "(10-14)", "cells_in_the_ending": 1, "outer_planes_before_relaxing": "MoB₂, MoB₂ at 1.0 Å, MoB₂ at 2.4 Å", "on_the_relaxed_bare_face": "each element's outermost atom lies at a depth of 0.0 Å for B and 0.1 Å for Mo", "bare_work_function_eV": 4.83}, "film": {"formula": "ZrN", "space_group": "Fm-3m", "lattice_lengths_A": [4.58, 4.58, 4.58], "face": "(100)", "cells_in_the_ending": 1, "outer_planes_before_relaxing": "ZrN, ZrN at 2.3 Å", "on_the_relaxed_bare_face": "each element's outermost atom lies at a depth of 0.0 Å for N and 0.2 Å for Zr", "note": "The lattice lengths are the unstrained crystal's, and the bare levels the strained film's.", "bare_work_function_eV": 2.18}, "fit": "9 cells of ZrN(100) on 4 of MoB₂(10-14), with [02-1] along [4-40-1], in 93.7 Å² and 228 atoms; the film is strained by +4.2% and −4.7% in the plane and +0.4% along its normal", "values": {"work_of_separation_J_per_m2": 2.44, "shortest_distance_across_A": 2.42, "contact_potential_eV": -2.65}, "standard_errors": {}, "definitions": {"work_of_separation_J_per_m2": "The energy to part the interface into two relaxed slabs, with the film still strained.", "shortest_distance_across_A": "The shortest distance between an atom of the substrate and one of the film.", "contact_potential_eV": "The film's work function less the substrate's, on the bare faces that join."}, "search": ["the learned potential PET-MAD, with D3's dispersion, relaxed 32 placings, and has a work of separation of 2.37 J/m² for this one", "MoB₂ ends, before relaxing and in one cell of its face, in MoB₂, MoB₂ at 1.0 Å, MoB₂ at 2.4 Å", "ZrN ends, before relaxing and in one cell of its face, in ZrN, ZrN at 2.3 Å"], "other_endings": [], "bonding": "shortest distance across 2.42 Å (Zr–B, the film's atom first); contacts within 1.17 times their covalent radii and 0.7 Å of both atoms' shortest: Zr–B 13.9 per nm² at 2.42–3.00 Å, N–Mo 2.1 per nm² at 2.58–2.61 Å, Zr–Mo 11.7 per nm² at 2.75–3.30 Å", "structure": {"cell_A": [[6.019, 7.787, 0.0], [-6.019, 7.787, 0.0], [0.0, 0.0, 38.4]], "symbols": "B Mo B B Mo B B Mo B B Mo B B Mo B B Mo B B Mo B B Mo B B Mo B B Mo B B Mo B B Mo B B Mo B B Mo B B Mo B B Mo B B Mo B B Mo B B Mo B B Mo B B Mo B B Mo B B Mo B B Mo B B Mo B B Mo B B Mo B B Mo B B Mo B B Mo B B Mo B B Mo B B Mo B B Mo B B Mo B B Mo B B Mo B B Mo B B Mo B B Mo B Zr N Zr N Zr N Zr N Zr N Zr N Zr N Zr N Zr N Zr N Zr N Zr N Zr N Zr N Zr N Zr N Zr N Zr N Zr N Zr N Zr N Zr N Zr N Zr N Zr N Zr N Zr N Zr N Zr N Zr N Zr N Zr N Zr N Zr N Zr N Zr N Zr N Zr N Zr N Zr N Zr N Zr N Zr N Zr N Zr N Zr N Zr N Zr N Zr N Zr N Zr N Zr N Zr N Zr N", "substrate_atoms": 120, "positions_from_the_learned_potential_A": [[3.01, 6.72, 7.31], [-1.51, 8.42, 7.23], [-3.01, 10.13, 7.14], [-1.5, 10.64, 7.71], [0.0, 12.33, 8.09], [4.51, 6.29, 7.96], [4.51, 7.71, 9.37], [-3.01, 9.49, 9.42], [-1.51, 11.29, 9.46], [-0.0, 11.65, 10.26], [-1.5, 13.48, 10.36], [-0.0, 15.28, 10.42], [-3.01, 8.86, 11.68], [-1.5, 10.67, 11.75], [3.01, 4.71, 11.81], [-1.51, 12.85, 12.6], [0.0, 14.67, 12.67], [-1.51, 8.68, 12.73], [-1.52, 10.03, 13.98], [3.01, 4.06, 14.06], [4.52, 5.9, 14.13], [0.01, 14.05, 14.94], [-1.53, 8.03, 14.99], [-0.01, 9.84, 14.96], [-2.98, 11.25, 16.36], [-1.49, 13.02, 16.35], [3.02, 6.95, 16.62], [4.51, 7.44, 17.29], [0.01, 9.15, 17.04], [-1.44, 10.94, 17.21], [-0.0, 6.72, 7.31], [-4.51, 8.42, 7.23], [-0.0, 2.35, 7.14], [1.5, 2.85, 7.71], [3.01, 4.54, 8.09], [1.5, 6.29, 7.96], [1.5, 7.71, 9.37], [0.0, 1.7, 9.42], [1.5, 3.51, 9.46], [-3.01, 11.65, 10.26], [1.5, 5.7, 10.36], [3.01, 7.49, 10.42], [0.0, 1.07, 11.68], [1.5, 2.88, 11.75], [0.0, 4.71, 11.81], [1.5, 5.05, 12.61], [3.01, 6.88, 12.68], [-4.52, 8.69, 12.74], [1.5, 2.25, 14.02], [-0.0, 4.06, 14.08], [1.5, 5.88, 14.15], [3.02, 6.25, 14.95], [-4.49, 8.05, 15.04], [-3.01, 9.85, 15.05], [0.03, 3.42, 16.42], [1.52, 5.21, 16.34], [-0.04, 6.89, 16.69], [1.48, 7.38, 17.18], [-2.95, 9.23, 17.26], [1.54, 3.17, 17.25], [-0.0, 14.5, 7.31], [1.5, 8.42, 7.23], [-0.0, 10.13, 7.14], [1.5, 10.64, 7.71], [-3.01, 4.54, 8.09], [-4.52, 6.29, 7.96], [-4.52, 7.71, 9.37], [0.0, 9.49, 9.42], [1.5, 11.29, 9.46], [3.01, 11.65, 10.26], [1.5, 13.48, 10.36], [-3.01, 7.49, 10.42], [0.0, 8.86, 11.68], [1.5, 10.67, 11.75], [0.0, 12.5, 11.81], [1.51, 12.85, 12.6], [-3.01, 6.88, 12.67], [1.51, 8.68, 12.72], [1.52, 10.04, 13.98], [0.0, 11.86, 14.04], [-4.51, 5.9, 14.14], [-3.01, 6.23, 14.95], [1.52, 8.03, 14.97], [3.02, 9.84, 15.05], [-0.02, 11.22, 16.26], [1.49, 12.97, 16.34], [0.01, 14.75, 16.59], [-4.5, 7.32, 17.32], [2.86, 9.15, 17.25], [1.43, 10.91, 17.13], [-3.01, 6.72, 7.31], [4.51, 8.42, 7.23], [3.01, 10.13, 7.14], [-1.5, 2.85, 7.71], [0.0, 4.54, 8.09], [-1.51, 6.29, 7.96], [-1.51, 7.71, 9.37], [3.01, 9.49, 9.42], [-1.51, 3.51, 9.46], [-0.0, 3.86, 10.26], [-1.5, 5.7, 10.36], [-0.0, 7.49, 10.42], [3.01, 8.86, 11.68], [-1.5, 2.88, 11.75], [-3.01, 4.71, 11.81], [-1.5, 5.05, 12.6], [-0.0, 6.88, 12.67], [4.52, 8.69, 12.74], [-1.5, 2.25, 14.02], [-3.0, 4.06, 14.06], [-1.51, 5.88, 14.14], [-0.02, 6.24, 14.96], [4.52, 8.05, 15.03], [0.0, 2.06, 15.09], [2.97, 11.22, 16.4], [-1.52, 5.19, 16.36], [-3.01, 6.96, 16.62], [-1.53, 7.41, 17.29], [0.07, 1.31, 17.28], [-1.52, 3.04, 17.14], [-5.51, 8.37, 31.05], [0.84, 2.74, 31.26], [4.18, 8.8, 28.86], [-5.51, 8.36, 28.89], [-5.51, 8.36, 26.58], [0.17, 13.99, 26.58], [4.18, 8.8, 24.28], [-5.51, 8.36, 24.28], [-5.53, 8.34, 21.99], [4.19, 8.79, 21.94], [4.27, 8.78, 19.64], [-5.59, 8.32, 19.68], [-2.84, 10.1, 31.05], [-2.5, 12.26, 31.26], [0.84, 2.74, 28.86], [-2.84, 10.09, 28.89], [-2.84, 10.09, 26.58], [-3.17, 7.93, 26.58], [0.84, 2.74, 24.28], [-2.84, 10.09, 24.28], [-2.85, 10.11, 21.96], [0.85, 2.74, 21.93], [0.84, 2.79, 19.65], [-2.91, 10.04, 19.63], [-0.16, 11.83, 31.05], [0.17, 13.99, 31.26], [-2.5, 12.26, 28.86], [-0.16, 11.82, 28.89], [-0.16, 11.83, 26.58], [-0.5, 9.66, 26.58], [-2.5, 12.26, 24.28], [-0.16, 11.83, 24.28], [-0.18, 11.86, 21.91], [-2.5, 12.24, 22.0], [3.27, 4.44, 18.94], [-0.08, 11.86, 19.76], [-3.51, 5.77, 31.05], [-3.17, 7.93, 31.26], [0.17, 13.99, 28.86], [-3.51, 5.77, 28.89], [-3.51, 5.77, 26.58], [2.18, 11.39, 26.58], [0.17, 13.99, 24.28], [-3.51, 5.77, 24.28], [-3.51, 5.75, 21.98], [0.16, 13.99, 21.98], [-0.05, 13.93, 19.02], [-3.29, 5.68, 19.81], [-0.83, 7.5, 31.05], [-0.5, 9.66, 31.26], [-3.17, 7.93, 28.86], [-0.83, 7.5, 28.89], [-0.83, 7.5, 26.58], [-1.17, 5.34, 26.58], [-3.17, 7.93, 24.28], [-0.83, 7.5, 24.28], [-0.83, 7.5, 21.97], [-3.2, 7.93, 21.9], [-3.35, 7.77, 19.6], [-0.76, 7.46, 19.85], [1.84, 9.23, 31.05], [2.18, 11.39, 31.26], [-0.5, 9.66, 28.86], [1.84, 9.23, 28.89], [1.84, 9.23, 26.58], [1.51, 7.07, 26.58], [-0.5, 9.66, 24.28], [1.84, 9.23, 24.28], [1.86, 9.25, 21.96], [-0.49, 9.68, 21.92], [-0.75, 9.77, 19.56], [2.07, 9.25, 19.68], [-1.5, 3.17, 31.05], [-1.16, 5.34, 31.26], [2.18, 11.39, 28.86], [-1.5, 3.17, 28.89], [-1.5, 3.17, 26.58], [4.18, 8.8, 26.58], [2.18, 11.39, 24.28], [-1.5, 3.17, 24.28], [-1.51, 3.21, 21.98], [2.17, 11.39, 21.91], [2.21, 11.42, 19.37], [-1.46, 3.28, 19.84], [1.17, 4.9, 31.05], [1.51, 7.07, 31.26], [-1.17, 5.33, 28.86], [1.17, 4.9, 28.89], [1.18, 4.9, 26.58], [0.84, 2.74, 26.58], [-1.17, 5.34, 24.28], [1.18, 4.9, 24.28], [1.18, 4.91, 21.99], [-1.16, 5.35, 22.0], [-1.11, 5.38, 19.32], [1.08, 4.97, 19.77], [3.85, 6.63, 31.05], [4.19, 8.8, 31.26], [1.51, 7.07, 28.86], [3.85, 6.63, 28.89], [3.85, 6.63, 26.58], [-2.5, 12.26, 26.58], [1.51, 7.07, 24.28], [3.85, 6.63, 24.28], [3.87, 6.58, 21.94], [1.52, 7.08, 21.91], [1.53, 7.12, 19.58], [3.75, 6.54, 19.76]], "relaxed_positions_A": [[3.01, 6.72, 7.31], [-1.51, 8.42, 7.23], [-3.01, 10.13, 7.14], [-1.5, 10.64, 7.71], [0.0, 12.33, 8.09], [4.51, 6.29, 7.96], [4.51, 7.71, 9.37], [-3.01, 9.49, 9.42], [-1.51, 11.29, 9.46], [-0.0, 11.65, 10.26], [-1.5, 13.48, 10.36], [-0.0, 15.28, 10.42], [-3.01, 8.86, 11.68], [-1.5, 10.67, 11.75], [3.01, 4.71, 11.81], [-1.51, 12.85, 12.6], [-0.0, 14.67, 12.68], [-1.51, 8.69, 12.73], [-1.52, 10.03, 13.99], [3.01, 4.06, 14.08], [4.52, 5.89, 14.15], [0.01, 14.06, 14.95], [-1.53, 8.03, 14.99], [-0.0, 9.84, 14.98], [-3.0, 11.26, 16.35], [-1.49, 13.03, 16.37], [3.01, 6.97, 16.62], [4.5, 7.46, 17.31], [0.01, 9.19, 17.08], [-1.45, 10.94, 17.19], [-0.0, 6.72, 7.31], [-4.51, 8.42, 7.23], [-0.0, 2.35, 7.14], [1.5, 2.85, 7.71], [3.01, 4.54, 8.09], [1.5, 6.29, 7.96], [1.5, 7.71, 9.37], [0.0, 1.7, 9.42], [1.5, 3.51, 9.46], [-3.01, 11.65, 10.26], [1.5, 5.7, 10.36], [3.01, 7.49, 10.42], [0.0, 1.07, 11.68], [1.5, 2.88, 11.75], [0.0, 4.71, 11.81], [1.5, 5.05, 12.61], [3.01, 6.88, 12.68], [-4.51, 8.7, 12.75], [1.5, 2.24, 14.03], [-0.0, 4.05, 14.09], [1.5, 5.87, 14.16], [3.02, 6.26, 14.96], [-4.5, 8.05, 15.06], [-3.01, 9.85, 15.05], [0.01, 3.42, 16.45], [1.52, 5.23, 16.35], [-0.03, 6.93, 16.68], [1.48, 7.41, 17.21], [-2.96, 9.25, 17.27], [1.54, 3.19, 17.27], [-0.0, 14.5, 7.31], [1.5, 8.42, 7.23], [-0.0, 10.13, 7.14], [1.5, 10.64, 7.71], [-3.01, 4.54, 8.09], [-4.52, 6.29, 7.96], [-4.52, 7.71, 9.37], [0.0, 9.49, 9.42], [1.5, 11.29, 9.46], [3.01, 11.65, 10.26], [1.5, 13.48, 10.36], [-3.01, 7.49, 10.42], [0.0, 8.86, 11.68], [1.5, 10.67, 11.75], [0.0, 12.5, 11.81], [1.51, 12.85, 12.6], [-3.01, 6.88, 12.67], [1.5, 8.69, 12.73], [1.52, 10.02, 13.99], [-0.0, 11.87, 14.05], [-4.51, 5.89, 14.15], [-3.01, 6.24, 14.97], [1.52, 8.03, 14.97], [3.02, 9.85, 15.05], [-0.02, 11.23, 16.26], [1.49, 13.0, 16.36], [0.0, 14.77, 16.61], [-4.5, 7.37, 17.34], [2.88, 9.16, 17.26], [1.44, 10.93, 17.12], [-3.01, 6.72, 7.31], [4.51, 8.42, 7.23], [3.01, 10.13, 7.14], [-1.5, 2.85, 7.71], [0.0, 4.54, 8.09], [-1.51, 6.29, 7.96], [-1.51, 7.71, 9.37], [3.01, 9.49, 9.42], [-1.51, 3.51, 9.46], [-0.0, 3.86, 10.26], [-1.5, 5.7, 10.36], [-0.0, 7.49, 10.42], [3.01, 8.86, 11.68], [-1.5, 2.88, 11.75], [-3.01, 4.71, 11.81], [-1.5, 5.06, 12.61], [-0.0, 6.88, 12.68], [4.52, 8.69, 12.75], [-1.49, 2.25, 14.02], [-3.0, 4.06, 14.08], [-1.51, 5.87, 14.16], [-0.01, 6.25, 14.96], [4.52, 8.06, 15.04], [0.0, 2.08, 15.1], [3.01, 11.23, 16.4], [-1.51, 5.21, 16.4], [-3.0, 6.97, 16.66], [-1.51, 7.44, 17.32], [0.05, 1.33, 17.31], [-1.52, 3.12, 17.28], [-5.58, 8.36, 31.1], [0.78, 2.74, 31.31], [4.12, 8.79, 28.91], [-5.58, 8.36, 28.94], [-5.58, 8.36, 26.63], [0.11, 13.99, 26.63], [4.12, 8.8, 24.33], [-5.58, 8.36, 24.33], [-5.59, 8.35, 22.03], [4.13, 8.78, 21.99], [4.23, 8.78, 19.68], [-5.62, 8.34, 19.77], [-2.9, 10.09, 31.1], [-2.56, 12.26, 31.31], [0.78, 2.74, 28.91], [-2.9, 10.09, 28.94], [-2.9, 10.09, 26.63], [-3.23, 7.93, 26.63], [0.78, 2.74, 24.33], [-2.9, 10.09, 24.33], [-2.9, 10.11, 22.03], [0.79, 2.74, 21.97], [0.84, 2.8, 19.67], [-2.94, 10.08, 19.71], [-0.23, 11.82, 31.1], [0.11, 13.99, 31.31], [-2.57, 12.25, 28.91], [-0.23, 11.82, 28.94], [-0.23, 11.82, 26.63], [-0.56, 9.66, 26.63], [-2.57, 12.26, 24.33], [-0.23, 11.82, 24.33], [-0.23, 11.85, 21.97], [-2.56, 12.24, 22.03], [3.29, 4.49, 19.03], [-0.19, 11.84, 19.81], [-3.57, 5.77, 31.1], [-3.23, 7.93, 31.31], [0.11, 13.99, 28.91], [-3.57, 5.77, 28.94], [-3.57, 5.77, 26.63], [2.12, 11.39, 26.63], [0.11, 13.99, 24.33], [-3.57, 5.77, 24.33], [-3.59, 5.75, 22.03], [0.1, 13.99, 22.01], [0.01, 13.94, 19.1], [-3.5, 5.69, 19.83], [-0.89, 7.5, 31.1], [-0.56, 9.66, 31.31], [-3.24, 7.93, 28.91], [-0.89, 7.5, 28.94], [-0.89, 7.5, 26.63], [-1.23, 5.33, 26.63], [-3.23, 7.93, 24.33], [-0.89, 7.5, 24.33], [-0.9, 7.5, 22.04], [-3.25, 7.93, 21.94], [-3.38, 7.82, 19.63], [-0.83, 7.46, 19.9], [1.78, 9.23, 31.1], [2.12, 11.39, 31.31], [-0.56, 9.66, 28.91], [1.78, 9.23, 28.94], [1.78, 9.23, 26.63], [1.45, 7.06, 26.63], [-0.56, 9.66, 24.33], [1.78, 9.23, 24.33], [1.81, 9.25, 21.99], [-0.55, 9.67, 21.97], [-0.79, 9.74, 19.65], [1.98, 9.23, 19.8], [-1.56, 3.17, 31.1], [-1.23, 5.33, 31.31], [2.11, 11.39, 28.91], [-1.56, 3.17, 28.94], [-1.56, 3.17, 26.63], [4.12, 8.8, 26.63], [2.12, 11.39, 24.33], [-1.56, 3.17, 24.33], [-1.56, 3.19, 22.05], [2.11, 11.39, 21.97], [2.11, 11.38, 19.4], [-1.54, 3.23, 19.91], [1.11, 4.9, 31.1], [1.45, 7.07, 31.31], [-1.23, 5.33, 28.91], [1.11, 4.9, 28.94], [1.11, 4.9, 26.63], [0.78, 2.74, 26.63], [-1.23, 5.33, 24.33], [1.11, 4.9, 24.33], [1.12, 4.91, 22.04], [-1.23, 5.34, 21.97], [-1.22, 5.33, 19.61], [1.03, 4.97, 19.83], [3.79, 6.63, 31.1], [4.12, 8.8, 31.31], [1.45, 7.06, 28.91], [3.79, 6.63, 28.94], [3.79, 6.63, 26.63], [-2.57, 12.26, 26.63], [1.45, 7.06, 24.33], [3.79, 6.63, 24.33], [3.81, 6.58, 22.0], [1.46, 7.08, 21.96], [1.45, 7.11, 19.63], [3.73, 6.56, 19.81]], "largest_force_eV_per_A": 0.056}, "run_times": ["structure search with the learned potential PET-MAD and D3 (228 atoms): 371 s on 16 vCPUs (AMD EPYC).", "r²SCAN+rVV10 relaxation of a slab in our DFT code, 3 runs (108 to 228 atoms): 113 to 651 s each on 16 vCPUs (Intel Xeon).", "r²SCAN+rVV10 single point of a slab in our DFT code (228 atoms): 238 s on 60 vCPUs (AMD EPYC).", "r²SCAN+rVV10 single point of a slab in our DFT code, 2 runs (108 to 120 atoms): 93 to 133 s each on 16 vCPUs (Intel Xeon)."]}